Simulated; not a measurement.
{"formula": "C12H16Cl3N8Ru", "space_group": "C2/c", "property": "Bader charges", "method": {"name": "r²SCAN+rVV10, with Bader's analysis of the density", "program": "our DFT code", "known_error": "In our tests on over 100 crystals, our DFT code's and VASP's mean charges of an element differed by 0.01 e in the median, and by about 0.3 e at most, in perchlorates, where our DFT code's match a calculation with all the electrons."}, "notes": ["Sites are numbered by element in the order of the structure's list, and are given only where an element's atoms differ by 0.05 e or more.", "A Bader charge is not an oxidation state: in a salt it's usually smaller, and in an alloy it also counts how the atoms share the space.", "Our own script averages the atoms' charges, and gives any maximum of the density on a bond between two like atoms of a non-metal or metalloid to those atoms.", "The remaining notes are on the crystal's structure and ground state.", "Without a U, the gap in r²SCAN+rVV10 of a compound with moments on an open d shell can be several times too narrow.", "r²SCAN+rVV10 can choose the wrong magnetic order, or give one to a crystal that really has none."], "caution": "The crystal's structure or ground state is in some doubt; see the notes after the results.", "structure": {"cell": {"a": 9.544, "b": 18.481, "c": 9.643, "beta": 89.65}, "sites": [["Ru", "4e", 0, 0.1339, 0.25], ["C", "8f", 0.0846, 0.1705, 0.5517], ["C", "8f", 0.0959, 0.3472, 0.931], ["C", "8f", 0.1792, 0.1509, 0.6505], ["C", "8f", 0.1953, 0.3289, 0.8352], ["C", "8f", 0.2102, 0.0925, 0.0257], ["C", "8f", 0.224, 0.0914, 0.4578], ["N", "8f", 0.1136, 0.1327, 0.4317], ["N", "8f", 0.1576, 0.3964, 0.0174], ["N", "8f", 0.184, 0.1331, 0.1365], ["N", "8f", 0.2336, 0.3984, 0.411], ["H", "8f", -0.011, 0.3304, 0.9461], ["H", "8f", -0.0019, 0.2078, 0.5565], ["H", "8f", 0.1088, 0.4232, 0.0975], ["H", "8f", 0.1371, 0.0562, 0.9766], ["H", "8f", 0.1551, 0.4264, 0.3627], ["H", "8f", 0.1922, 0.167, 0.7569], ["H", "8f", 0.1911, 0.292, 0.7489], ["H", "8f", 0.2248, 0.4441, 0.6155], ["Cl", "4e", 0, 0.0071, 0.25], ["Cl", "4e", 0, 0.2605, 0.25], ["Cl", "4e", 0, 0.4881, 0.25]], "relaxed_in": "r²SCAN+rVV10", "starting_structure": "a measured one from the Crystallography Open Database"}, "values": {"mean_charges_e": {"Ru": 1.41, "C": 0.63, "N": -1.32, "H": 0.22, "Cl": -0.64}, "charges_of_unlike_sites_e": {"C1": 0.42, "C2": 0.4, "C3": 0.4, "C4": 0.42, "C5": 1.07, "C6": 1.06, "N1": -1.27, "N2": -1.36, "N3": -1.28, "N4": -1.36, "H1": 0.12, "H2": 0.09, "H3": 0.5, "H4": 0.17, "H5": 0.5, "H6": 0.11, "H7": 0.1, "H8": 0.15, "Cl1": -0.58, "Cl2": -0.58, "Cl3": -0.75}, "mean_basin_volumes_Å3": {"Ru": 12.3, "C": 10.3, "N": 13.2, "H": 5.2, "Cl": 32.8}}, "ground_state": {"method": "r²SCAN+rVV10", "program": "our DFT code", "energy_above_hull_meV_per_atom": 185, "magnetic_order": "antiferromagnetic", "kind_of_order_is_decided_in_this_method": false}, "notes_on_the_results": {"notes": ["The remaining notes are on the crystal's structure and ground state.", "The magnetic order is undecided, since the lowest states are too close to rank with confidence.", "The gap depends on the order: in r²SCAN+rVV10 and on the same k-points, another state, with a net moment of 1.0 μB per formula unit, has a gap that is 0.11 eV narrower.", "The ground state leaves out spin–orbit coupling, which is strong on Ru, and can change or remove the moments, and with them the order and any gap."]}, "run_times": {"this_property": ["Our DFT code, r²SCAN+rVV10 single point with Bader charges (80 atoms, 48 k-points, spin-polarised): 8.8 min on 16 vCPUs (Intel Xeon)."]}}